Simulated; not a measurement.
{"material": "Ni(001) on HfO₂(110) (polar orthorhombic hafnia structure)", "family": "metal films on oxides and halides", "design": {"metal": "Ni(001)", "substrate": "o-HfO2(110)"}, "interface": "Ni(001) on HfO₂(110) (polar orthorhombic hafnia structure)", "metal_structure": "fcc", "model": "A clean film on a clean face, at 0 K. It is strained to a common cell with at least six of its atoms to a layer, and never to a smaller one or a multiple of that, even where the two lattices match, so it usually meets the face at many different sites. The work of adhesion is the work to part them, or twice the metal's surface energy if that is less. The contact angle follows from it by the Young–Dupré equation.", "method": "r²SCAN+rVV10 with PAW at 450 eV, in the DFT code. The learned potential PET-MAD searched for the face's reconstruction and the film's placing, and DFT relaxed the lowest that it found, with the ceramic's lower half held and the film's outer layers rigid. There is no dipole correction. Each material's crystal and surface energy, and an insulator's band edges, were calculated once beforehand, and aren't among this design's timed runs.", "check_against_measurements": {"summary": "The work of adhesion was compared with published wetting, mostly read at second hand (Harding 1970, Ogino 1973, Li 1992, Gladkikh 2015, and others). Nearly all is of liquid drops, whose works were divided by 0.78, the median ratio of the liquids' measured tensions to the calculated surface energies. On 46 pairs, changes were 0.73 J/m² off, against 0.84 for predicting none, but changes of substrate alone were no better than predicting none, and Fe, Co and Ni on silica came out about 1 J/m² too low. So the least change is supported only for a change of metal. A single contact angle, fitted to all pairs, does better, at 0.60. Pairs that reacted in the laboratory were left out, though some are allowed here, such as Ti on MgO. The angle was not scored, and the height and the barrier are unchecked. Three pairs that were found later, on Y₂O₃ and BaTiO₃, were missed by 0.4 to 0.6 J/m², and leave those figures nearly as they are. Only 16 of the listed crystals were compared, so the rest are unchecked, as are films of Sb, Bi and compounds.", "properties": {"work of adhesion": {"bar": "missed, with an error in a change of 0.73 J/m² where at most 0.45 was allowed, and 73% of signs right where 80% were needed", "least_change_taken_as_resolved": "0.8 J/m²"}}, "failed": {"a work of adhesion's change between two substrates": "an error in a change of 0.68 J/m², against a bar of 0.45 and 0.60 for predicting no change"}}, "warnings": ["The pair was screened for reactions by a potential with no spin, which can miss this metal's."], "work_of_adhesion_J_per_m2": 2.14, "work_to_part_J_per_m2": 2.14, "work_to_part_before_sides_relax_J_per_m2": 2.54, "work_to_part_by_PET_MAD_J_per_m2": 1.68, "given_back_as_sides_relax_J_per_m2": {"film": 0.13, "ceramic": 0.27}, "contact_angle_degrees": 105, "metal_surface_energy_J_per_m2": 2.91, "ceramic_surface_energy_mean_of_both_faces_J_per_m2": 2.02, "first_layer_above_highest_ceramic_atom_angstrom": 1.99, "first_layer_to_nearest_ceramic_atom": {"Ni–O": {"least_angstrom": 1.89, "mean_angstrom": 2.51, "film_atoms": 6, "film_atoms_near_the_least": 3, "near_means_within_angstrom": 0.35}, "Ni–Hf": {"least_angstrom": 2.72, "mean_angstrom": 2.91, "film_atoms": 6, "film_atoms_near_the_least": 5, "near_means_within_angstrom": 0.35}}, "in_the_top_angstrom_of_a_cell_of_the_bare_face": "4 O and 2 Hf", "area_angstrom2": 36.6, "film_principal_strains": [0.0291, -0.0143], "angle_as_laid_between_film_shortest_in_plane_bond_and_face_shortest_repeat_degrees": 0.0, "k_mesh": [5, 4, 1], "electron_barrier_with_HSE06_edges_eV": 2.97, "ceramic_HSE06_gap_on_its_mesh_eV": 6.14, "barrier_range_over_the_middle_atoms_eV": 0.34, "barrier_definition": "The bulk's HSE06 conduction edge, lined up on the electrostatic potential at the slab's middle atoms, less the slab's r²SCAN+rVV10 Fermi level. The range is the span of those atoms' line-ups. That span is between single sites of a thin, relaxed slab, and isn't the mean's error. In 173 test designs the innermost atoms alone moved the mean by at most about 0.25 eV.", "bulk_HSE06_and_r2SCAN_edges_seconds_on_16_CPUs": 103, "crystals": ["HfO₂ is indexed in Pca21, with a = 5.230 Å, b = 5.018 Å, c = 5.045 Å, as DFT relaxed it. It started from the Materials Project's entry mp-685097, which PET-MAD relaxed first."], "structure_relaxed_by_PET_MAD": {"cell_angstrom": [[0.0, 5.045, 0.0], [-7.248, 0.0, 0.0], [0.0, 0.0, 27.501]], "elements": ["O", "O", "O", "Hf", "Hf", "O", "O", "Hf", "Hf", "O", "O", "O", "O", "O", "O", "Hf", "Hf", "O", "O", "Hf", "Hf", "O", "O", "O", "O", "O", "O", "Hf", "Hf", "O", "O", "Hf", "Hf", "O", "O", "O", "Ni", "Ni", "Ni", "Ni", "Ni", "Ni", "Ni", "Ni", "Ni", "Ni", "Ni", "Ni", "Ni", "Ni", "Ni", "Ni", "Ni", "Ni", "Ni", "Ni", "Ni", "Ni", "Ni", "Ni"], "positions_angstrom": [[-2.454, 1.201, 5.5], [-6.848, 3.395, 5.515], [-2.361, 3.814, 5.672], [-4.039, 0.007, 5.947], [-0.706, 4.972, 5.973], [-5.944, 0.827, 6.04], [-4.441, 3.233, 6.796], [-2.484, 2.509, 7.228], [-6.286, 2.542, 7.247], [-0.796, 1.267, 7.596], [-3.631, 0.718, 7.706], [-0.757, 3.81, 7.702], [-5.897, 1.255, 9.059], [-3.083, 3.217, 9.101], [-5.81, 3.787, 9.154], [-0.362, 0.016, 9.394], [-4.152, 5.023, 9.566], [-2.184, 0.693, 9.977], [-0.678, 3.228, 10.435], [-5.98, 2.513, 10.848], [-2.496, 2.52, 10.998], [-4.316, 1.256, 11.243], [-7.042, 0.708, 11.296], [-4.215, 3.775, 11.327], [-2.142, 1.271, 12.715], [-6.511, 3.221, 12.73], [-2.051, 3.785, 12.79], [-3.835, -0.012, 13.043], [-0.358, 5.007, 13.119], [-5.653, 0.67, 13.639], [-4.158, 3.268, 14.182], [-2.205, 2.484, 14.479], [-6.02, 2.46, 14.585], [-0.541, 1.227, 14.768], [-3.226, 0.739, 14.911], [-0.46, 3.699, 14.886], [-7.866, 6.144, 16.718], [-5.497, 6.098, 16.976], [-10.395, 5.974, 16.753], [-7.879, 8.708, 16.762], [-5.463, 8.582, 17.009], [-10.328, 8.522, 16.93], [-9.1, 7.309, 18.508], [-6.73, 7.348, 18.566], [-4.253, 7.302, 18.589], [-9.104, 4.825, 18.513], [-6.726, 4.836, 18.562], [-4.259, 4.818, 18.593], [-7.904, 6.074, 20.268], [-5.488, 6.074, 20.268], [-10.32, 6.074, 20.268], [-7.904, 8.596, 20.268], [-5.488, 8.596, 20.268], [-10.32, 8.596, 20.268], [-9.112, 7.335, 22.001], [-6.696, 7.335, 22.001], [-4.28, 7.335, 22.001], [-9.112, 4.813, 22.001], [-6.696, 4.813, 22.001], [-4.28, 4.813, 22.001]]}, "structure_relaxed_by_DFT": {"cell_angstrom": [[0.0, 5.045, 0.0], [-7.248, 0.0, 0.0], [0.0, 0.0, 27.501]], "elements": ["O", "O", "O", "Hf", "Hf", "O", "O", "Hf", "Hf", "O", "O", "O", "O", "O", "O", "Hf", "Hf", "O", "O", "Hf", "Hf", "O", "O", "O", "O", "O", "O", "Hf", "Hf", "O", "O", "Hf", "Hf", "O", "O", "O", "Ni", "Ni", "Ni", "Ni", "Ni", "Ni", "Ni", "Ni", "Ni", "Ni", "Ni", "Ni", "Ni", "Ni", "Ni", "Ni", "Ni", "Ni", "Ni", "Ni", "Ni", "Ni", "Ni", "Ni"], "positions_angstrom": [[-2.454, 1.201, 5.5], [-6.848, 3.395, 5.515], [-2.361, 3.814, 5.672], [-4.039, 0.007, 5.947], [-0.706, 4.972, 5.973], [-5.944, 0.827, 6.04], [-4.441, 3.233, 6.796], [-2.484, 2.509, 7.228], [-6.286, 2.542, 7.247], [-0.796, 1.267, 7.596], [-3.631, 0.718, 7.706], [-0.757, 3.81, 7.702], [-5.897, 1.255, 9.059], [-3.083, 3.217, 9.101], [-5.81, 3.787, 9.154], [-0.362, 0.016, 9.394], [-4.152, 5.023, 9.566], [-2.184, 0.693, 9.977], [-0.677, 3.212, 10.41], [-5.979, 2.515, 10.846], [-2.496, 2.529, 10.993], [-4.318, 1.26, 11.236], [-7.025, 0.692, 11.284], [-4.22, 3.777, 11.318], [-2.13, 1.271, 12.681], [-6.515, 3.216, 12.713], [-2.045, 3.788, 12.757], [-3.834, -0.004, 13.039], [-0.361, 5.009, 13.112], [-5.653, 0.666, 13.642], [-4.154, 3.25, 14.137], [-2.203, 2.487, 14.441], [-6.021, 2.465, 14.565], [-0.544, 1.237, 14.733], [-3.204, 0.729, 14.87], [-0.466, 3.704, 14.86], [-7.836, 6.118, 16.708], [-5.471, 6.084, 16.986], [-10.361, 6.005, 16.746], [-7.887, 8.664, 16.771], [-5.459, 8.558, 17.016], [-10.327, 8.529, 16.944], [-9.09, 7.309, 18.515], [-6.714, 7.33, 18.566], [-4.242, 7.289, 18.596], [-9.089, 4.824, 18.516], [-6.714, 4.822, 18.563], [-4.246, 4.81, 18.593], [-7.891, 6.064, 20.298], [-5.475, 6.064, 20.298], [-10.307, 6.064, 20.298], [-7.891, 8.587, 20.298], [-5.475, 8.587, 20.298], [-10.307, 8.587, 20.298], [-9.099, 7.326, 22.031], [-6.683, 7.326, 22.031], [-4.267, 7.326, 22.031], [-9.099, 4.803, 22.031], [-6.683, 4.803, 22.031], [-4.267, 4.803, 22.031]]}, "run_times": ["search of a film's placings with PET-MAD (60 atoms): 51 s on 16 vCPUs (AMD EPYC).", "r²SCAN+rVV10 relaxation of a slab, 5 runs (24 to 60 atoms): 53 to 439 s each on 16 vCPUs (AMD EPYC).", "r²SCAN+rVV10 levels of a slab (60 atoms): 149 s on 16 vCPUs (AMD EPYC)."]}